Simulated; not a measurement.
{"formula": "Cu3O2F2", "space_group": "P2_1/c", "property": "electronic permittivity and Born charges", "method": {"name": "HSE06 perturbation theory, with the ions held, on the structure from r²SCAN, in its magnetic order", "program": "dft", "known_error": "In our tests of HSE06 on 15 magnetic insulators, beside four in which it gave no value or didn't finish, the electronic permittivity was typically 6% from the measured one, and no crystal's mean error was much over 10%, except in two compounds of Eu, whose values were 20 and 51% too high."}, "notes": ["The indices and the reflectance, at normal incidence, hold well below the gap and above the vibrations, and the polarisability is by Clausius and Mossotti's relation. A single permittivity is a mean over directions, and the single index and the reflectance follow from the mean electronic permittivity. The principal indices are listed lowest first, and the birefringence is their spread.", "Tensors have x along a and y in the plane of a and b, and a Born tensor is that of the atom at its site's listed position, with a row for each direction of the field. An element's sites are numbered in the structure's order.", "The structure's stability wasn't tested in HSE06.", "The remaining notes are on the crystal's structure and ground state.", "r²SCAN can choose the wrong magnetic order, or give one to a crystal that really has none."], "caution": "Some of these results are doubtful; see the notes after them.", "values": {"electronic_permittivity": 3.57, "refractive_index": 1.89, "principal_refractive_indices": [1.861, 1.877, 1.926], "birefringence": 0.065, "reflectance_below_the_gap": 0.095, "electronic_polarisability_Å3_per_formula_unit": 8.78, "electronic_permittivity_tensor": [[3.68, 0, -0.08], [0, 3.52, 0], [-0.08, 0, 3.49]], "born_charges_e": [{"site": "Cu1", "mean": 1.98, "tensor": [[2.62, 0.35, 0.7], [0.34, 1.41, -0.25], [0.47, -0.2, 1.91]]}, {"site": "Cu2", "mean": 1.95, "tensor": [[1.71, -0.24, -0.3], [-0.25, 2.11, -0.51], [-0.23, -0.3, 2.03]]}, {"site": "O", "mean": -1.66, "tensor": [[-1.76, -0.16, 0.06], [-0.14, -1.79, -0.07], [0.08, -0.18, -1.44]]}, {"site": "F", "mean": -1.28, "tensor": [[-1.26, -0.05, -0.12], [-0.02, -1.03, -0.17], [-0.08, -0.11, -1.54]]}]}, "structure": {"cell": {"a": 5.567, "b": 6.03, "c": 5.291, "beta": 116.07}, "sites": [["Cu", "2a", 0, 0, 0], ["Cu", "4e", 0.4653, 0.1182, 0.7529], ["O", "4e", 0.3202, 0.1274, 0.0269], ["F", "4e", 0.2277, 0.6192, 0.8754]], "relaxed_in": "r²SCAN", "starting_structure": "a calculated one from the Materials Project"}, "ground_state": {"method": "r²SCAN", "program": "dft", "energy_above_hull_meV_per_atom": 43, "magnetic_order": "antiferromagnetic"}, "notes_on_the_results": {"notes": ["Where the gap without exact exchange is narrow or closed, as it is here, HSE06's electronic permittivity can be far off.", "The remaining notes are on the crystal's structure and ground state.", "Without a U, the gap in r²SCAN of a compound with moments on an open d shell can be several times too narrow."]}, "run_times": {"this_property": ["HSE06 single point (28 atoms, 24 k-points, spin-polarised): 61 s on 16 vCPUs (AMD EPYC).", "HSE06 DFPT permittivity and Born charges with their ground state (28 atoms, 24 k-points, further k-points of its own for the field's response, spin-polarised): 12 min on 32 vCPUs (Intel Xeon).", "Together these used 6.7 vCPU-hours."]}}